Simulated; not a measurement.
{"formula": "Y3Ni2Ge3", "space_group": "Cmcm", "property": "optical response and colour of a metal", "method": {"name": "r²SCAN", "program": "dft", "known_error": "In our tests on 21 metals, its reflectance near 633 nm missed the measured one by 4 percentage points in the median, but by 19 to 28 in copper, TiN and AuAl₂, and in an earlier test by 38 in VN."}, "notes": ["The spectrum is that of independent particles, without local fields or spin–orbit coupling. The free electrons' damping isn't calculated, but taken as 0.1 eV. The transitions between bands are smeared by 0.1 eV, and their lifetimes, which would smooth peaks and dips, are left out.", "A reflectance is a flat surface's at normal incidence, and the colour is that of its mirror reflection in daylight. They and ε are means over polarisations. The film is free-standing and has that mean ε, and the sunlight is AM1.5G. The sphere is far smaller than the wavelength, and a value for a range is a mean over photon energy.", "The lowest plasmon is taken as the first energy at which ε₁ rises through zero with an ε₂ under 2, or under 5 if that zero is sharp. The strongest peak of energy loss can lie far higher. Over 8 eV ε₁ often grazes zero, so the plasmon can be many eV wide, and another zero could have counted. Its energy hasn't been tested against measurement."], "structure": {"cell": {"a": 4.186, "b": 10.305, "c": 14.079}, "sites": [["Y", "4c", 0, 0.132, 0.25], ["Y", "8f", 0, 0.4101, 0.1082], ["Ni", "8f", 0, 0.2997, 0.5995], ["Ge", "4c", 0, 0.8328, 0.25], ["Ge", "8f", 0, 0.1238, 0.0385]], "relaxed_in": "r²SCAN", "starting_structure": "a calculated one from the Materials Cloud three-dimensional crystals database, as copied in the data set Massive Atomic Diversity"}, "values": {"unscreened_plasma_energy_of_free_electrons_eV": 2.68, "least_unscreened_plasma_energy_over_polarisations_eV": 2.14, "polarisation_of_plasmon_and_onset": "along a", "lowest_plasmon_eV": 15.59, "interband_onset_eV": null, "reflectance_percent": {"450 nm": 41, "550 nm": 45, "633 nm": 45, "650 nm": 46}, "permittivity_at_633_nm": {"ε1": 4.1, "ε2": 15}, "interband_ε2": {"0.5 eV": 30, "0.75 eV": 36, "1 eV": 24, "1.25 eV": 21, "1.5 eV": 19, "2 eV": 15, "3 eV": 14, "5 eV": 9.7}, "colour_CIELAB": {"L*": 73, "a*": -1, "b*": 3, "C*": 3}, "sunlight_absorbed_by_an_opaque_piece_percent": 51, "daylight_through_a_10_nm_film_percent": 30, "width_of_hyperbolic_range_eV": 0.0, "absorption_of_a_small_sphere_in_water_um2_per_um3": {"400 to 700 nm": 15, "700 to 1350 nm": 6.0}, "mean_interband_ε2_from_800_to_2500_nm": 26}, "ground_state": {"method": "r²SCAN", "program": "dft", "energy_above_hull_meV_per_atom": 0, "magnetic_order": "none"}, "notes_on_the_results": {"notes": ["The free electrons' plasma energy is 2.68 eV (3.2 along a, 2.5 along b and 2.1 along c). The plasmon is given for light polarised along a, where the crystal conducts best. That polarisation's ε₁ first rises through zero at 0.82 eV, but with an ε₂ of 18 that is too damped to count as a plasmon. The lowest zero that is sharp, or has little loss, is the plasmon at 15.59 eV.", "Up to 8 eV, the mean ε₂ of the transitions between bands has a local peak of 38 at 0.7 eV. For light polarised along a, the ε₂ of the transitions between bands is already over 1 at 0.3 eV, the lowest energy that is looked at, so no onset is given. A clear window, in which it stays under 1 just above the plasmon, is looked for only where the plasmon lies under 5 eV.", "At 633 nm, depending on the polarisation, it reflects 42% along a, 49% along b and 45% along c, a contrast of 7 points.", "The absorption of a small sphere of it in water has no strong, clear peak between 0.5 and 5 eV, but rises to 47 μm² per μm³ by 5 eV. The sphere's plasmon needs ε₁ near −3.5 and a small ε₂.", "From 0.31 eV to 0.92 eV, ε₁ is negative for one polarisation and positive for another, and that is the widest of several such stretches. But to count as hyperbolic it has to be larger in size than ε₂ in both, and no such range is 0.05 eV wide. Within that stretch it comes nearest at 0.51 eV, where ε is −28 + 30i along a, 24 + 38i along b and 28 + 39i along c."]}, "run_times": {"this_property": ["r²SCAN single point with independent-particle optics (16 atoms, 288 k-points, 138 empty bands): 51 min on 16 vCPUs (AMD EPYC)."]}}